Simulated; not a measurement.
{"step": "Mo(NH3)Br* → Mo(NH2)Br* + H*", "face": "β-Mo₂N(001)", "about": "Part of a network of reactions for the thermal atomic layer deposition of Mo2N on itself. The slab was cut from the crystal at rev-vdW-DF2's lattice (a = 4.244, c = 7.987 Å), and is 10.3 Å thick, with its lowest 67% of atoms held and Mo and N outermost. In rev-vdW-DF2 it had the lowest surface energy of 12 endings with the film's own formula, of 8 low-index faces that aren't polar, each in its smallest cell. In rev-vdW-DF2's tests of this slab with Cl, CO and an adatom, a finer k-mesh than the energies' moved an energy of adsorption by up to 0.03 eV (1.3%), a wider cell (where the site was the same) by 0.01 eV (0.4%), and more held layers by 0.01 eV (0.6%), where the percentages are of those energies' mean size. In rev-vdW-DF2 3.5% of the bulk crystal's phonon modes are imaginary, down to 125i cm⁻¹, so it may distort, though this slab didn't. By that functional's static energies this ending would take up more N wherever the film is stable, so a lone fragment here binds to a face that would probably be partly covered. Vibrations are taken on a rigid slab, so by the reduced mass the stretch of a bond to one of its N, other than H's, can be a quarter or more too low. The film is taken to be this form of the crystal, though it may grow in another, or be amorphous.", "method": "Plane-wave PAW DFT in our DFT code. rev-vdW-DF2 made the structures and vibrations, from starts that learned potentials proposed, and r²SCAN+rVV10, optB88-vdW and RPBE are single points on those structures. optB88-vdW is close kin to rev-vdW-DF2, so their agreement shows little, and RPBE has no dispersion, so it binds large fragments too weakly. A star marks what is adsorbed. Each fragment is alone in its cell on a clean face, where a film that grows is crowded and rough. Energies are electronic, with no zero-point energy unless they say so. The slab is Mo72N36, with its lowest 72 atoms held, in a cell of 1.08 nm² by 27.5 Å, with a dipole correction. Its k-mesh is 2×2 shifted for structures and 3×3 shifted for energies, which are extrapolated from a Gaussian smearing of 0.2 eV. Each energy had a search for lower electronic states. rev-vdW-DF2's also tested for a magnet, and the other methods have spin only where it found one. Wavenumbers are with the slab held still, so by the reduced mass the stretch of a bond to one of its atoms is too low, by up to about half where that atom is much the lighter. Reactants and products are each at their lowest found, and apart, from runs that aren't among those timed here. Atoms count as bonded within 1.22 times the sum of their covalent radii plus 0.1 Å, and hollows of different stacking aren't told apart.", "search": "The learned potential PET-MAD began 18 scans and 40 guesses with the bonds half made, and refined the lowest, which it also tried at 24 other places. Another learned potential climbed from 32 copies of the lowest tops. DFT tried 3 of the lowest paths, and a lower one may exist. Moves between sites and conformers are taken to be faster than the step. One calculator jumped between all these structures, which is the likely cause of any warning on its trajectory's energy.", "known_errors": ["Against 15 barriers of small molecules on Ru, Rh, Ir and NiAl, derived from measurements (three are those of functionals that match molecular beams, one of them RPBE), the mean absolute error was 0.41 eV (46% of the mean size) in rev-vdW-DF2, 0.50 (55%) in r²SCAN+rVV10, 0.35 (39%) in optB88-vdW and 0.16 (18%) in RPBE. On average rev-vdW-DF2 put the 7 from the gas 0.56 eV (77%) too low, the 5 splittings on the surface 0.29 eV (31%) too low and the 3 recombinations 0.28 eV (22%) too high. In rev-vdW-DF2, 29 differences between them of over 0.2 eV (0.87 on average) were 58% off, and 86% had the right sign. So rev-vdW-DF2 missed our pass mark (0.2 eV and 25%, with differences under 50% off and 85% right in sign). RPBE met it. Trends between faces are barely tested. No measured case had a halogen, a precursor or a large ligand, or was on Mo or a silicide.", "In all 26 whole reactions that were checked against tabulated enthalpies (of metal halides, carbonyls and RuO₄), all four methods put the way from the gaseous precursor to the film too far uphill, by a mean 1.6 to 1.9 eV a molecule (47% to 57% of the mean size). Their spread doesn't show this error, and how it's shared among the steps is unknown.", "A random 162 steps were searched again on PET-MAD alone, about three times as hard and from another seed. In rev-vdW-DF2 its top was over 0.1 eV lower (about 14% of a typical barrier) in 24, and that much higher in 11. Only 10 of the lower ones were converged saddles that lead to the products, and those were at most 0.5 eV lower.", "As a test of the program alone, VASP made r²SCAN+rVV10 single points on the same structures for 1099 steps of smaller fragments without spin. Its barriers differed from our DFT code's by a mean 0.004 eV (0.6% of their mean size), and by at most 0.03."], "outcome": "The top is a saddle that was converged on DFT's forces, with a negative curvature along its mode. DFT relaxations from its two sides gave the structures before and after it. Those could stop at 0.05 eV/Å, so either may be a shelf and no true minimum.", "top_above_the_reactants_eV": {"rev-vdW-DF2": 0.74, "r²SCAN+rVV10": 0.85, "optB88-vdW": 0.72, "RPBE": 0.93, "range": "0.21 eV, 26% of their mean size (0.13 eV without RPBE)"}, "reaction_energy_eV": {"rev-vdW-DF2": -0.97, "r²SCAN+rVV10": -0.96, "optB88-vdW": -0.99, "RPBE": -0.74, "range": "0.25 eV, 27% of their mean size (0.03 eV without RPBE)", "signs": "agree"}, "rates": {"about": "By transition-state theory, at kT/h over the highest in free energy of the top and the two sides, with no tunnelling, diffusion or count of equivalent paths. Where two fragments meet, a constant is per site, and is to be multiplied by both coverages. The adsorbate's atoms vibrate harmonically on a rigid slab, with imaginary modes and those under 50 cm⁻¹ raised to that, which understates the entropy of what is loosely bound.", "°C": [200, 300, 400], "forward": {"rev-vdW-DF2_zero_point_change_to_the_top_eV": -0.17, "rev-vdW-DF2_prefactor_over_the_top_at_300_°C_per_s": "4.1e+11", "log10_rate_constant_per_s": {"rev-vdW-DF2": [5.5, 6.6, 7.3], "r²SCAN+rVV10": [4.4, 5.7, 6.5], "optB88-vdW": [5.8, 6.8, 7.5], "RPBE": [3.5, 4.9, 5.9], "range": [2.3, 1.9, 1.6], "range_without_RPBE": [1.4, 1.1, 1.0]}}, "backward": {"rev-vdW-DF2_zero_point_change_to_the_top_eV": 0.01, "rev-vdW-DF2_prefactor_over_the_top_at_300_°C_per_s": "1.6e+13", "log10_rate_constant_per_s": {"rev-vdW-DF2": [-5.2, -1.9, 0.4], "r²SCAN+rVV10": [-6.2, -2.8, -0.4], "optB88-vdW": [-5.2, -1.9, 0.3], "RPBE": [-4.8, -1.6, 0.6], "range": [1.4, 1.2, 1.0], "range_without_RPBE": [1.0, 0.9, 0.8]}}}, "in_rev-vdW-DF2": {"apart": {"Mo(NH3)Br*": "Mo to 5 Mo; Br to 1 Mo", "Mo(NH2)Br*": "Mo to 4 Mo; Br to 1 Mo; N to 1 Mo", "H*": "H to 4 Mo"}, "along_the_path": {"before": {"eV_against_the_top_on_the_structures_mesh": -0.73, "parting_N3–H5_Å": 1.02, "bonded": "Mo to 5 Mo; Br to 1 Mo"}, "top": {"eV_against_the_top_on_the_structures_mesh": 0.0, "parting_N3–H5_Å": 1.33, "bonded": "Mo to 4 Mo; Br to 1 Mo; N to 1 Mo; H to 1 Mo"}, "after": {"eV_against_the_top_on_the_structures_mesh": -1.66, "parting_N3–H5_Å": 3.01, "bonded": "Mo to 4 Mo; Br to 1 Mo; N to 1 Mo; H to 3 Mo"}}, "at_the_top": {"bonds_to_the_slab_Å": {"Mo1–Mo(s)": [2.28, 2.81, 2.88, 2.98], "Br2–Mo(s)": [2.69], "N3–Mo(s)": [2.35], "H5–Mo(s)": [1.89]}, "own_bonds_Å": {"Mo1–Br2": 2.52, "Mo1–N3": 2.17, "N3–H4": 1.03, "N3–H5": 1.33, "N3–H6": 1.03}, "bader_charge_e": -0.36, "bader_charges_e": {"Mo1": 0.47, "Br2": -0.54, "N3": -1.1, "H4": 0.38, "H5": 0.06, "H6": 0.38}, "work_function_eV": {"clean": 4.15, "with_it": 3.74}, "d_band_centre_of_the_bonded_atoms_when_clean_eV": -0.3, "largest_move_of_a_slab_atom_Å": 0.35, "wavenumbers_cm-1": "1119i 56 79 102 126 144 193 225 298 358 460 591 896 1127 1449 1520 3285 3384", "structure_Å": "Mo1 0.00 0.00 1.60; Br2 1.82 -1.54 2.43; N3 -1.42 1.56 2.10; H4 -1.02 2.25 2.76; H5 -2.07 2.41 1.31; H6 -2.27 1.16 2.51; Mo(s) -1.07 -1.16 -0.04; Mo(s) 1.69 1.60 -0.25; Mo(s) -1.19 1.77 -0.23; Mo(s) 1.82 -1.25 -0.24"}}, "doubts": ["Some of these results are doubtful; see the notes after them."], "notes_on_the_results": {"doubts": ["Mo(NH2)Br* had the program's warning on its electronic state: density in vacuum."]}, "run_times": ["a search for a fragment's poses with the learned potential PET-MAD (114 atoms): 600 s on 16 vCPUs (AMD EPYC).", "a search for a step's saddles with the learned potential PET-MAD (114 atoms): 1,503 s on 16 vCPUs (AMD EPYC).", "rev-vdW-DF2 search for a saddle and its ends in our DFT code, with the learned potential PET-MAD choosing the steps, 2 runs (114 atoms): 1,238 to 1,248 s each on 16 vCPUs (AMD EPYC).", "rev-vdW-DF2 relaxation of a slab in our DFT code (108 atoms): 56 s on 16 vCPUs (AMD EPYC).", "rev-vdW-DF2 single point on a slab in our DFT code, with a search for lower electronic states, 3 runs (108 to 114 atoms): 31 to 1,487 s each on 16 vCPUs (AMD EPYC, Intel Xeon).", "r²SCAN+rVV10 single point on a slab in our DFT code, with a search for lower electronic states, 2 runs (108 to 114 atoms): 227 to 276 s each on 16 vCPUs (AMD EPYC).", "optB88-vdW single point on a slab in our DFT code, with a search for lower electronic states, 2 runs (108 to 114 atoms): 95 to 263 s each on 16 vCPUs (Intel Xeon).", "RPBE single point on a slab in our DFT code, with a search for lower electronic states, 2 runs (108 to 114 atoms): 66 to 122 s each on 16 vCPUs (AMD EPYC, Intel Xeon).", "searches for saddles and their ends with a learned potential, and not DFT (114 atoms): 17 s on one shared H100.", "rev-vdW-DF2 force constants of an adsorbate by finite differences in our DFT code (114 atoms): 794 s on 16 vCPUs (Intel Xeon)."]}